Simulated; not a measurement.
{"material": "ZrO2 with Gd on 6.25% of the cation sites and compensating vacancies on 1.56% of the O sites, as a (111) film at 0% biaxial strain", "series": ["Fluorite oxides with 2 Gd on cation sites and 1 anion vacancy, in a cell of 32 formula units, as a (111) film at 0% strain: the host changes", "ZrO2 with 2 X on cation sites and 1 anion vacancy, in a cell of 32 formula units, as a (111) film at 0% strain: the element X changes", "ZrO2 with 2n Gd on cation sites and n anion vacancies, in a cell of 32 formula units, as a (111) film at 0% strain: the number n changes", "ZrO2 with 2 Gd on cation sites and 1 anion vacancy, in a cell of 32 formula units, as a (111) film: the strain changes"], "method": "Plane-wave PAW DFT in our DFT code, with static nuclei, in a neutral periodic cell of 32 formula units, Zr30Gd2O63. Structures were searched with the learned potential PET-MAD, which also proposed the steps, and relaxed on r²SCAN+rVV10's forces at the k-point (¼, ¼, ¼). Values in r²SCAN, PBEsol and LDA are each relaxed again in that functional, on its own lattice, and HSE06's are single points on the r²SCAN+rVV10 structures. Energies, gaps and charges are taken on four k-points that include Γ, after a search for lower electronic states, which also tries spin in the main method, and in the others if the gap is narrow. A gap is between the last filled and the first empty level there, a defect's included. The smooth cutoff is centred at 570 eV, or 510 eV in HSE06. The film is a bulk cell with no surfaces, whose plane is held at this strain from the same composition's stress-free polar phase (positive is tensile). It can stretch and shear out of that plane. The polar phase's long axis is a, its polar and spacer layers alternate along b, and its polar axis is c. Space groups are those of the pure oxides. Each phase was tested for a plateau by relaxing its atoms further, towards 0.001 eV/Å, and then its cell if they moved, and any fall of over 0.5 meV per formula unit was kept. The cations are in one fixed quasi-random arrangement. The 4f shell of Gd is held in the core. Coordinations are Hoppe's effective ones, with their weighted bond lengths. PET-MAD tried each compensating vacancy or guest anion on each site in turn, separately in each stress-free phase. The search for the tetragonal phase leans against forms in which Hf and Zr lose their eighth bond, and of two searches for a sevenfold phase, one that keeps it whole is preferred to one that half collapses. Each rival phase is clamped to the same plane, in the lowest of the orientations that fit it best. The polar phase has the film's named orientation, and is listed again in its own lowest one, which is the fair match for its rivals. Lattices are in the first one's axes. The orientations that are tried follow the pure phase's shape and symmetry, so with dopants or vacancies an untried one can lie lower. Only a second search, over more orientations, found the monoclinic phase. The first search's cell relaxed to a structure nearer to the tetragonal phase, and ended 67.7 meV per formula unit lower in r²SCAN+rVV10. The other methods keep the main one's orientations, which needn't be their lowest, as the functionals differ in how far they favour a denser one. A phase that wasn't found may last in an orientation that fits less well. Two cells' levels are lined up by the mean electrostatic potential at their O atoms. There is no vibrational, surface or interface energy.", "known_errors": ["The checks against measurements give mean differences, for r²SCAN+rVV10 unless another method is named. Our marks were set beforehand. A value's is in brackets, and changes between compositions or stresses have to be within 50% of their size, with 80% going the right way.", "The polar phase's lattice constants, against measured ones of HfO2 with Ce, Y or Zr and of ZrO2: 0.6% off on 16 values (mark 1%). This met our marks.", "The HSE06 gap, against a film of Hf0.5Zr0.5O2: 6% too high on 1 value (mark 10%). This met our marks.", "The tetragonal phase's energy over the monoclinic's at 0 K, against the heats of that change in hot HfO2 and ZrO2: 28% too high on 2 values (mark 30%); the change is 98% off. This missed our marks.", "Whether the dopants with which one lab found a high remanent polarisation (Y, La, Sr, Ba, Nd, Sm and Er) favour polar over monoclinic HfO2, at 6.25%, more than those with a low one (Al, Ga, In, Mg, Co and Ni): 42 of 42 pairs go the right way. This met our marks. The order within either group wasn't tested.", "Which way HfO2's phases move with more Y, Sr, Ba, Mg or Ce, against experiment: 5 of 6 go the right way. This met our marks. The wrong one is Mg's.", "Other dopants weren't checked, nor the effects of vacancies or strain.", "VASP's r²SCAN+rVV10 differs by 6% on 23 energies (of 36 meV per formula unit on average).", "In undoped crystals, on 33 energies (of 47 meV per formula unit on average), the differences from the RPA are 6% for r²SCAN+rVV10, 33% for r²SCAN, 13% for PBEsol, 35% for LDA and 50% for HSE06.", "A doped cell's stress-free phases are searched twice, the second time harder. So a lower form may remain.", "Another quasi-random arrangement of the dopants changed 84 energies between phases by 24% on average, and 28 meV per formula unit at most."], "energy_over_the_polar_phase_meV_per_formula_unit": {"monoclinic (P2₁/c)": {"r²SCAN+rVV10": 70.3, "r²SCAN": 70.9, "PBEsol": 63.4, "LDA": 68.6, "HSE06": 76.4, "methods_agree_on_the_sign": "yes"}, "antipolar orthorhombic (Pbca)": {"r²SCAN+rVV10": -7.9, "r²SCAN": -3.7, "PBEsol": -5.3, "LDA": -7.5, "HSE06": -0.3, "methods_agree_on_the_sign": "too close to tell"}, "tetragonal (P4₂/nmc)": {"r²SCAN+rVV10": -0.4, "r²SCAN": 6.0, "PBEsol": 0.1, "LDA": -18.7, "HSE06": 7.6, "methods_agree_on_the_sign": "no"}, "best-oriented polar": {"r²SCAN+rVV10": -0.3, "r²SCAN": -0.3, "PBEsol": -0.3, "LDA": -0.3, "HSE06": -0.3, "methods_agree_on_the_sign": "too close to tell"}}, "lowest_of_these": {"r²SCAN+rVV10": "antipolar", "r²SCAN": "antipolar", "PBEsol": "antipolar", "LDA": "tetragonal", "HSE06": "antipolar or best-oriented polar or polar (within 2 meV)"}, "changes": {"from": "ZrO2 with Gd on 6.25% of the cation sites and compensating vacancies on 1.56% of the O sites, stress-free", "the monoclinic (P2₁/c) phase's energy over that of the polar phase in the film's named orientation, in meV per formula unit": {"r²SCAN+rVV10": 92.3, "r²SCAN": 109.7, "PBEsol": 104.2, "LDA": 95.1, "HSE06": 128.7, "methods_agree_on_the_sign": "yes"}, "the antipolar orthorhombic (Pbca) phase's energy over that of the polar phase in the film's named orientation, in meV per formula unit": {"r²SCAN+rVV10": 0.3, "r²SCAN": 0.3, "PBEsol": 0.3, "LDA": 0.4, "HSE06": 0.3, "methods_agree_on_the_sign": "too close to tell"}, "the tetragonal (P4₂/nmc) phase's energy over that of the polar phase in the film's named orientation, in meV per formula unit": {"r²SCAN+rVV10": 2.2, "r²SCAN": 1.5, "PBEsol": 2.3, "LDA": 4.2, "HSE06": 1.9, "methods_agree_on_the_sign": "too close to tell"}, "the polar phase's gap, in eV": {"r²SCAN+rVV10": 0.0, "r²SCAN": -0.01, "PBEsol": 0.0, "LDA": 0.01, "HSE06": 0.0, "methods_agree_on_the_sign": "too close to tell"}, "the polar phase's last filled and first empty levels, in eV": {"HSE06": [0.0, 0.0]}}, "phases": {"polar orthorhombic (Pca2₁)": {"search": "PET-MAD relaxed 17 starts, of which 17 kept this phase, and r²SCAN+rVV10 refined 1.", "r²SCAN+rVV10": {"a_b_c_A": [5.274, 5.086, 5.137], "angles_deg": [89.9, 89.9, 90.0], "volume_per_cation_site_A3": 34.45, "by_element": {"Gd": {"coordination": 6.9, "bond_A": 2.325, "bader_charge_e": 2.21}, "Zr": {"coordination": 6.6, "bond_A": 2.144, "bader_charge_e": 2.69}, "O": {"coordination": 3.4, "bond_A": 2.149, "bader_charge_e": -1.35}}, "mean_anion_shifts_from_fluorite_A": {"tetragonal_along_a": 0.33, "polar_along_c": 0.259, "antipolar_along_c": 0.25}, "mean_stress_in_the_plane_GPa": 0.5, "rms_shift_from_the_pure_phase_A": 0.13}, "r²SCAN": {"a_b_c_A": [5.288, 5.098, 5.15], "angles_deg": [89.9, 89.9, 90.1]}, "PBEsol": {"a_b_c_A": [5.258, 5.075, 5.124], "angles_deg": [89.9, 89.9, 90.1]}, "LDA": {"a_b_c_A": [5.211, 5.042, 5.085], "angles_deg": [89.9, 89.9, 90.1]}, "gap_eV": {"r²SCAN+rVV10": 3.96, "r²SCAN": 3.99, "PBEsol": 3.5, "LDA": 3.53, "HSE06": 5.05}, "lowest_sites_found": [{"what": "anion vacancy", "bonded_sites": ["Zr", "Zr", "Zr"], "nearest_dopant_A": 4.4}]}, "monoclinic (P2₁/c)": {"search": "PET-MAD relaxed 30 starts, of which 24 kept this phase, and r²SCAN+rVV10 refined 8.", "r²SCAN+rVV10": {"a_b_c_A": [5.094, 5.305, 4.979], "angles_deg": [89.2, 93.8, 89.6], "volume_per_cation_site_A3": 33.56, "by_element": {"Gd": {"coordination": 6.8, "bond_A": 2.287, "bader_charge_e": 2.19}, "Zr": {"coordination": 6.5, "bond_A": 2.127, "bader_charge_e": 2.67}, "O": {"coordination": 3.3, "bond_A": 2.129, "bader_charge_e": -1.34}}, "mean_stress_in_the_plane_GPa": -7.6}, "r²SCAN": {"a_b_c_A": [5.116, 5.316, 4.987], "angles_deg": [89.2, 93.8, 89.6]}, "PBEsol": {"a_b_c_A": [5.084, 5.297, 4.96], "angles_deg": [89.2, 93.8, 89.5]}, "LDA": {"a_b_c_A": [5.031, 5.26, 4.927], "angles_deg": [89.1, 93.9, 89.6]}, "gap_eV": {"r²SCAN+rVV10": 3.83, "r²SCAN": 3.94, "PBEsol": 3.47, "LDA": 3.4, "HSE06": 4.97}, "last_filled_and_first_empty_levels'_shifts_from_the_polar_phase_eV": {"HSE06": [-0.15, -0.23]}, "lowest_sites_found": [{"what": "anion vacancy", "bonded_sites": ["Zr", "Zr", "Zr"], "nearest_dopant_A": 3.5}]}, "antipolar orthorhombic (Pbca)": {"search": "PET-MAD relaxed 22 starts, of which 22 kept this phase, and r²SCAN+rVV10 refined 2.", "r²SCAN+rVV10": {"a_b_c_A": [5.274, 5.061, 5.119], "angles_deg": [90.4, 90.1, 90.3], "volume_per_cation_site_A3": 34.16, "by_element": {"Gd": {"coordination": 6.4, "bond_A": 2.295, "bader_charge_e": 2.19}, "Zr": {"coordination": 6.7, "bond_A": 2.148, "bader_charge_e": 2.69}, "O": {"coordination": 3.4, "bond_A": 2.152, "bader_charge_e": -1.35}}, "mean_stress_in_the_plane_GPa": 0.5}, "r²SCAN": {"a_b_c_A": [5.285, 5.074, 5.134], "angles_deg": [90.3, 90.1, 90.4]}, "PBEsol": {"a_b_c_A": [5.26, 5.05, 5.107], "angles_deg": [90.3, 90.1, 90.3]}, "LDA": {"a_b_c_A": [5.218, 5.015, 5.066], "angles_deg": [90.4, 90.0, 90.3]}, "gap_eV": {"r²SCAN+rVV10": 3.85, "r²SCAN": 3.92, "PBEsol": 3.44, "LDA": 3.41, "HSE06": 4.94}, "last_filled_and_first_empty_levels'_shifts_from_the_polar_phase_eV": {"HSE06": [-0.11, -0.21]}, "lowest_sites_found": [{"what": "anion vacancy", "bonded_sites": ["Gd", "Zr", "Zr"], "nearest_dopant_A": 2.0}]}, "tetragonal (P4₂/nmc)": {"search": "PET-MAD relaxed 19 starts, of which 19 kept this phase, and r²SCAN+rVV10 refined 4.", "r²SCAN+rVV10": {"a_b_c_A": [5.207, 5.1, 5.113], "angles_deg": [90.0, 90.9, 90.7], "volume_per_cation_site_A3": 33.93, "by_element": {"Gd": {"coordination": 7.8, "bond_A": 2.344, "bader_charge_e": 2.22}, "Zr": {"coordination": 6.7, "bond_A": 2.156, "bader_charge_e": 2.69}, "O": {"coordination": 3.4, "bond_A": 2.165, "bader_charge_e": -1.35}}, "mean_stress_in_the_plane_GPa": 0.6, "rms_shift_from_the_pure_phase_A": 0.13, "share_of_Hf_and_Zr_with_eight_bonds_of_those_that_vacancies_allow": 0.99}, "r²SCAN": {"a_b_c_A": [5.228, 5.111, 5.123], "angles_deg": [90.0, 90.9, 90.6]}, "PBEsol": {"a_b_c_A": [5.186, 5.087, 5.1], "angles_deg": [90.0, 91.0, 90.8]}, "LDA": {"a_b_c_A": [5.127, 5.05, 5.065], "angles_deg": [90.0, 91.1, 90.9]}, "gap_eV": {"r²SCAN+rVV10": 4.53, "r²SCAN": 4.54, "PBEsol": 3.97, "LDA": 3.93, "HSE06": 5.66}, "last_filled_and_first_empty_levels'_shifts_from_the_polar_phase_eV": {"HSE06": [-0.15, 0.46]}, "lowest_sites_found": [{"what": "anion vacancy", "bonded_sites": ["Zr", "Zr", "Zr", "Zr"], "nearest_dopant_A": 4.1}]}, "best-oriented polar": {"search": "PET-MAD relaxed 22 starts, of which 22 kept this phase, and r²SCAN+rVV10 refined 2.", "r²SCAN+rVV10": {"a_b_c_A": [5.275, 5.128, 5.096], "angles_deg": [89.9, 90.3, 89.6], "volume_per_cation_site_A3": 34.46, "by_element": {"Gd": {"coordination": 6.9, "bond_A": 2.326, "bader_charge_e": 2.21}, "Zr": {"coordination": 6.6, "bond_A": 2.144, "bader_charge_e": 2.69}, "O": {"coordination": 3.4, "bond_A": 2.149, "bader_charge_e": -1.35}}, "mean_stress_in_the_plane_GPa": 0.6}, "r²SCAN": {"a_b_c_A": [5.29, 5.141, 5.107], "angles_deg": [89.9, 90.4, 89.6]}, "PBEsol": {"a_b_c_A": [5.26, 5.116, 5.084], "angles_deg": [89.9, 90.3, 89.6]}, "LDA": {"a_b_c_A": [5.212, 5.078, 5.049], "angles_deg": [89.9, 90.3, 89.7]}, "gap_eV": {"r²SCAN+rVV10": 3.96, "r²SCAN": 3.99, "PBEsol": 3.5, "LDA": 3.53, "HSE06": 5.05}, "last_filled_and_first_empty_levels'_shifts_from_the_polar_phase_eV": {"HSE06": [0.0, 0.0]}}, "non-polar orthorhombic (Pbcn)": {"not_found": "It wasn't found without stress, so it wasn't tried as a film."}}, "r²SCAN+rVV10_structure_of_the_polar_phase": {"cell_A": [[10.547, -0.003, 0.025], [-0.006, 10.173, 0.025], [-0.006, -0.003, 10.274]], "fractional_positions": {"Gd": "0.0069 0.0074 0.0111; 0.2365 0.5060 0.2497", "Zr": "0.0172 0.0048 0.5037; 0.0019 0.2381 0.2627; 0.9863 0.2409 0.7528; 0.0120 0.5074 0.9971; 0.0146 0.5100 0.5016; 0.9859 0.7414 0.2515; 0.9852 0.7394 0.7512; 0.2403 0.0051 0.2548; 0.2328 0.0071 0.7528; 0.2680 0.2383 0.9970; 0.2676 0.2399 0.5021; 0.2344 0.5068 0.7516; 0.2636 0.7393 0.9976; 0.2669 0.7427 0.5038; 0.5146 0.0038 0.9978; 0.5171 0.0107 0.4972; 0.4866 0.2397 0.2433; 0.4841 0.2421 0.7462; 0.5152 0.5067 0.9979; 0.5120 0.5095 0.4997; 0.4819 0.7465 0.2477; 0.4847 0.7418 0.7502; 0.7364 0.0133 0.2494; 0.7336 0.0072 0.7452; 0.7537 0.2380 0.9844; 0.7665 0.2432 0.4982; 0.7271 0.5273 0.2591; 0.7343 0.5076 0.7442; 0.7658 0.7401 0.9950; 0.7663 0.7478 0.5034", "O": "0.1456 0.1474 0.1359; 0.1219 0.1395 0.3834; 0.1353 0.1430 0.6282; 0.1188 0.1489 0.8750; 0.0471 0.4044 0.1716; 0.1681 0.3965 0.4347; 0.0646 0.4090 0.6818; 0.1809 0.4083 0.9320; 0.1227 0.6531 0.1201; 0.1114 0.6473 0.3819; 0.1367 0.6398 0.6260; 0.1157 0.6394 0.8724; 0.0696 0.9139 0.2056; 0.1891 0.9118 0.4396; 0.0669 0.9072 0.6809; 0.1859 0.9040 0.9262; 0.3879 0.0996 0.1246; 0.3714 0.1115 0.3737; 0.3863 0.1066 0.6239; 0.3670 0.1046 0.8740; 0.3396 0.3397 0.1601; 0.4266 0.3500 0.4157; 0.3180 0.3417 0.6749; 0.4328 0.3428 0.9189; 0.3923 0.6105 0.1213; 0.3713 0.6161 0.3818; 0.3854 0.6062 0.6288; 0.3650 0.6047 0.8752; 0.3162 0.8391 0.1770; 0.4332 0.8488 0.4249; 0.3191 0.8406 0.6813; 0.4344 0.8380 0.9283; 0.6339 0.1394 0.1190; 0.6204 0.1475 0.3725; 0.6359 0.1437 0.6227; 0.6118 0.1402 0.8708; 0.6049 0.3941 0.1650; 0.6778 0.4110 0.4250; 0.5672 0.4066 0.6711; 0.6785 0.4054 0.9158; 0.6318 0.6483 0.1277; 0.6166 0.6477 0.3744; 0.6342 0.6440 0.6243; 0.6144 0.6403 0.8755; 0.5712 0.9100 0.1789; 0.6851 0.9121 0.4247; 0.5683 0.9073 0.6732; 0.6819 0.9066 0.9232; 0.8726 0.1552 0.1359; 0.8714 0.1058 0.3785; 0.8861 0.1088 0.6256; 0.8561 0.1099 0.8714; 0.9188 0.3524 0.4095; 0.8191 0.3439 0.6702; 0.9237 0.3417 0.9290; 0.8741 0.6004 0.1278; 0.8640 0.6141 0.3779; 0.8843 0.6083 0.6253; 0.8626 0.5998 0.8737; 0.8277 0.8565 0.1653; 0.9329 0.8420 0.4317; 0.8181 0.8427 0.6765; 0.9287 0.8274 0.9220"}}, "run_times": ["one phase's search with PET-MAD, and its r²SCAN+rVV10 relaxations in our DFT code, 5 runs (95 atoms): 604 to 1,074 s each on 4 vCPUs (AMD EPYC).", "one phase's search with PET-MAD, and its r²SCAN+rVV10 relaxations in our DFT code, 5 runs (95 atoms): 894 to 1,762 s each on 8 vCPUs (AMD EPYC).", "tighter r²SCAN+rVV10 relaxations of the phases in our DFT code, 6 runs (95 atoms): 61 to 265 s each on 8 vCPUs (Intel Xeon).", "one phase's r²SCAN+rVV10 relaxations in our DFT code as a clamped film, with starts and steps from PET-MAD, 6 runs (95 atoms): 128 to 1,058 s each on 8 vCPUs (AMD EPYC, Intel Xeon).", "r²SCAN+rVV10 single points in our DFT code, with a search for lower electronic states and Bader charges (95 atoms): 1,746 s on 8 vCPUs (Intel Xeon).", "the phases, bands and saddle relaxed again in r²SCAN, in our DFT code, with steps from PET-MAD, 2 runs (95 atoms): 89 to 1,330 s each on 8 vCPUs (AMD EPYC).", "tighter r²SCAN relaxations of the phases in our DFT code, 2 runs (95 atoms): 49 to 262 s each on 8 vCPUs (AMD EPYC).", "r²SCAN single points in our DFT code, with a search for lower electronic states (95 atoms): 562 s on 8 vCPUs (AMD EPYC).", "the phases, bands and saddle relaxed again in PBEsol, in our DFT code, with steps from PET-MAD, 2 runs (95 atoms): 152 to 933 s each on 8 vCPUs (AMD EPYC, Intel Xeon).", "tighter PBEsol relaxations of the phases in our DFT code, 2 runs (95 atoms): 44 to 188 s each on 8 vCPUs (AMD EPYC, Intel Xeon).", "PBEsol single points in our DFT code, with a search for lower electronic states (95 atoms): 339 s on 8 vCPUs (AMD EPYC).", "the phases, bands and saddle relaxed again in LDA, in our DFT code, with steps from PET-MAD, 2 runs (95 atoms): 70 to 2,593 s each on 8 vCPUs (AMD EPYC, Intel Xeon).", "tighter LDA relaxations of the phases in our DFT code, 2 runs (95 atoms): 41 to 414 s each on 8 vCPUs (Intel Xeon).", "LDA single points in our DFT code, with a search for lower electronic states (95 atoms): 259 s on 8 vCPUs (AMD EPYC).", "HSE06 single points in our DFT code, with a search for lower electronic states (95 atoms): 2,775 s on 16 vCPUs (Intel Xeon 6975P-C).", "HSE06 single points in our DFT code, with a search for lower electronic states (95 atoms): 64 s on one H100."]}